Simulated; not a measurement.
{"formula": "MgCN2", "space_group": "P6_3/mmc", "property": "point defect", "of": {"defect": "O on N's site"}, "method": {"name": "DD-RSH-CAM supercell at one k-point, with the atoms held where r²SCAN left them after a search in PBEsol, and corrected for its size", "program": "VASP 6.6.1, with our DFT code for the band gap and the permittivities, and pydefect 0.10.1 for the correction", "known_error": "Seventeen donors' levels were 0.19 eV from measured ones on average, but the six deeper than 0.1 eV were 0.4 off and the worst 1.7."}, "notes": ["Charges from +1 to −1 were calculated, in a supercell of 72 atoms whose images lie 9.8 Å apart. There, at one mean-value k-point, away from Γ, VASP relaxed ten defect structures with PBEsol, and then, with r²SCAN, the best at each charge that the defect held. A relaxation stops, often at its first step in the second functional, once it is predicted to gain under 4 meV more in the first or 8 meV in the second, and that gain is counted. One that runs out of steps may have up to 50 meV left. The size correction (after Kumagai and Oba) uses a static permittivity of 6.0 to 12.1 by axis.", "Only the nearest neighbours are listed, so longer bonds may be left out.", "The remaining notes are on the crystal's structure and ground state.", "The gap in r²SCAN is typically 20 to 30% too narrow, by our tests."], "caution": "Some of these results are doubtful; see the notes after them.", "structure": {"cell": {"a": 3.263, "c": 9.421}, "sites": [["Mg", "2a", 0, 0, 0], ["C", "2c", "1/3", "2/3", 0.25], ["N", "4f", "1/3", "2/3", 0.1202]], "relaxed_in": "r²SCAN", "starting_structure": "a calculated one from the Alexandria database"}, "values": {"host_band_gap_eV": 6.61, "stable_charges": [1, 0, -1], "transition_levels": [{"charges": "+1/0", "above_valence_band_eV": 4.14, "below_conduction_band_eV": 2.47}, {"charges": "0/-1", "above_valence_band_eV": 4.43, "below_conduction_band_eV": 2.18}]}, "ground_state": {"method": "r²SCAN", "program": "our DFT code", "energy_above_hull_meV_per_atom": 0, "magnetic_order": "none"}, "notes_on_the_results": {"notes": ["VASP then ran DD-RSH-CAM on three of the defect's structures and on the perfect cell, with the atoms held. Those are the states that were stable in r²SCAN or might become so, and the hybrid hasn't tested any other charge. The valence-band top is the perfect cell's highest level, moved by r²SCAN's step from its k-point to the true top, and the gap of 6.6 eV is DD-RSH-CAM's by our DFT code. DD-RSH-CAM's share of exact exchange falls from 100% at short range to 31% at long range, which is the inverse of the crystal's electronic permittivity, and is half way between at 0.3 Å.", "As the Fermi level rises through the gap, the defect's charge goes from +1 to 0, then −1. (+1/0) lies 4.14 eV above the valence-band top and 2.47 eV below the conduction-band bottom. (0/−1) lies 4.43 eV above the valence-band top and 2.18 eV below the conduction-band bottom.", "Counting from the valence-band top, the study from r²SCAN's energies, in HSE06's gap of 5.0 eV, has (+1/0) at 3.03 eV; (0/−1) at 3.36 eV. That puts (+1/0) 1.94 eV and (0/−1) 1.61 eV below HSE06's conduction-band bottom.", "At a charge of +1, it has 1 C at 1.22 Å, where N had 1 C at 1.22 Å. At a charge of 0, with one unpaired electron and 72% of the atoms' spin on one C and one N, it has 1 C at 1.32 Å, where N had 1 C at 1.22 Å. At a charge of −1, it has 1 C at 1.47 Å and 3 Mg at 2.03 to 2.14 Å, where N had 1 C at 1.22 Å and 3 Mg at 2.20 Å.", "At a charge of +1, DD-RSH-CAM leaves a force of 1.3 eV/Å, net of any in the perfect cell, on an atom, so that state might gain up to some tenths of an eV by relaxing.", "Another form of this crystal is 1 meV per atom lower, so this one may be unstable to a distortion that this supercell can't hold."]}, "run_times": {"this_property": ["Our DFT code, r²SCAN DFPT permittivity and Born charges with their ground state (8 atoms, 147 k-points, further k-points of its own for the field's response): 14 s on 4 vCPUs (AMD EPYC).", "Our DFT code, RPA@r²SCAN dielectric matrix at one q-point with its ground state (8 atoms, 9 k-points, 780 empty bands, 150 eV screening cutoff): 7 s on 4 vCPUs (AMD EPYC).", "Our DFT code, DD-RSH-CAM single point (8 atoms, 72 k-points): 10 s on 16 vCPUs (AMD EPYC).", "Our DFT code, r²SCAN single point (8 atoms, 147 k-points): 5 s on 4 vCPUs (AMD EPYC).", "Our DFT code, HSE06 single point (8 atoms, 72 k-points): 5 s on 16 vCPUs (Intel Xeon).", "Our DFT code, r²SCAN single point with band energies (8 atoms, 243 k-points, bands at 4 k-points): 3 s on 4 vCPUs (AMD EPYC).", "Our DFT code, r²SCAN DFPT Γ-point phonons, permittivity and Born charges with their ground state (8 atoms, 147 k-points, further k-points of its own for the field's response): 25 s on 4 vCPUs (AMD EPYC).", "pydefect, finite-size charge corrections, 12 runs: 2 to 3 s each on 4 vCPUs (AMD EPYC), summing to 30 s.", "Its runs, timed or not, include those on the perfect crystal, and the semilocal search for the defect's structures."]}}